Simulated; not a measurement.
{"formula": "KTiO(AsO4)", "space_group": "Pna2_1", "property": "the electronic and static permittivities, Born charges and optical vibrations at Γ", "method": {"name": "the dielectric response, starting from the crystal as relaxed in LDA", "program": "our DFT code", "run_in": "LDA", "as_run": ["Our DFT code calculated the response to a field and the vibrations at Γ by perturbation theory in LDA, for the relaxed crystal."], "by_quantity": ["birefringence: LDA, of the electrons alone, at long wavelengths; in size", "refractive index: LDA, of the electrons alone, at long wavelengths"], "in_general": "Perturbation theory gives the electronic permittivity and, except in most magnets, the Born charges. Where it can't take the ground state's functional, another stands in. Harmonic vibrations give the ions' part. Against measurements, r²SCAN's electronic permittivity was typically 5% off (HSE06's 2%), at worst 31% high or 66% low, and the top frequency 3%. Across 120 crystals, r²SCAN's static permittivity was typically 4% off below 20, and 21% above. Our DFT code gives the electrons' response and force constants. A repeat uses VASP. Our own scripts take slopes where runs give only forces or Berry phases, impose symmetry and sum rules, find the modes, and apply Gonze and Lee's formulas."}, "notes": ["Our DFT code calculated the response to a field and the vibrations at Γ by perturbation theory in LDA, for the relaxed crystal."], "structure": {"cell": {"a": 12.959, "b": 6.485, "c": 10.663}, "sites": [["K", "4a", 0.11, 0.2028, 0], ["K", "4a", 0.1283, 0.7772, 0.2574], ["Ti", "4a", 0.1257, 0.5086, 0.5546], ["Ti", "4a", 0.2444, 0.7664, 0.8076], ["As", "4a", 0.003, 0.3312, 0.3004], ["As", "4a", 0.1807, 0.0109, 0.5493], ["O", "4a", 0.0033, 0.5365, 0.6643], ["O", "4a", 0.012, 0.5051, 0.4151], ["O", "4a", 0.0986, 0.8289, 0.8236], ["O", "4a", 0.1079, 0.1786, 0.2837], ["O", "4a", 0.1039, 0.2126, 0.5784], ["O", "4a", 0.1051, 0.8091, 0.5132], ["O", "4a", 0.2163, 0.5667, 0.6731], ["O", "4a", 0.2187, 0.4584, 0.4229], ["O", "4a", 0.2367, 0.539, 0.927], ["O", "4a", 0.2407, 0.4714, 0.173]], "relaxed_in": "LDA", "starting_structure": "a measured one from the Crystallography Open Database"}, "values": {"electronic_permittivity": 3.86, "static_permittivity": 20.2, "refractive_index": 1.963, "birefringence": 0.14, "lowest_optical_vibration_at_Γ_in_cm⁻¹": 38, "highest_vibration_at_Γ_without_the_longitudinal_shift_in_cm⁻¹": 933, "highest_vibration_at_Γ_with_the_longitudinal_shift_in_cm⁻¹": 935}, "notes_on_the_results": {"notes": ["Electronic permittivity ε∞, with the ions held: 3.65 along a, 3.72 along b and 4.20 along c, with a mean of 3.86. Well below the gap and above the vibrations, the mean gives a refractive index of 1.963, and the birefringence is 0.140.", "Born charges in e, as means over directions, with their range over an element's sites: K +1.23 to +1.25, Ti +5.74 to +6.03, As +3.90 to +3.96, O −2.82 to −2.00.", "Static permittivity, with the ions free and the cell held: 13.9 along a, 16.3 along b and 30.3 along c, with a mean of 20.2. Of the 16.3 that the ions add to the mean, 2.48 comes from the vibration at 205 cm⁻¹ (kinetic energy 65% O, 18% As and 16% Ti) and 1.36 from that at 170 cm⁻¹ (49% O, 35% Ti and 14% As). The lowest vibration that adds 0.1 or more is at 38 cm⁻¹ (52% O, 22% Ti and 22% As), and adds 0.31. The polar vibrations' mean frequency, weighted by what each adds and taken over inverse squares, is 137 cm⁻¹.", "Optical vibrations at Γ, without the longitudinal shift, run from 38 to 933 cm⁻¹, and number 189. The lowest one's kinetic energy is 52% O, 22% Ti and 22% As, and the highest one's 86% O and 11% As. With the field that a long polar wave brings, the highest frequency in any direction is 935 cm⁻¹."]}, "run_times": {"this_calculation": ["Our DFT code, LDA DFPT Γ-point phonons, permittivity and Born charges with their ground state (64 atoms, 12 k-points, further k-points of its own for the field's response): 5.8 min on 16 vCPUs (AMD EPYC)."]}}